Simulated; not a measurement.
{"formula": "In2O3", "space_group": "Ia-3", "property": "point defect", "of": {"defect": "interstitial Cr"}, "method": {"name": "r²SCAN supercell at one k-point, searched from several starting structures in PBEsol, relaxed in VASP, given its energies by single points in our DFT code, corrected for its size, and set against HSE06's band edges, with VASP's changes of energy in a larger supercell of 160 atoms", "program": "VASP 6.6.1 for the supercells' structures, with our DFT code for their energies, our DFT code for the band edges and the permittivity, and pydefect 0.10.1 for the correction", "known_error": "Twenty-nine levels of Ti to Cu, nearly all in tetrahedral semiconductors, were 0.2 eV from measured ones on average, but both in gaps of over 3.5 eV were 0.8 too high; formation energies were 0.5 eV off for Schottky and Frenkel pairs, nearly all in halides, and a like calculation of neutral oxygen vacancies was 0.8 eV off; those tests had no larger supercell. All those tests but the oxygen vacancies' had VASP's energies for the supercells, and not our DFT code's. The cells weren't relaxed again in our DFT code, which would usually change the energies only slightly. A capture's relaxation and emission peak are more sensitive to that."}, "notes": ["The remaining notes are on the crystal's structure and ground state.", "The gap of an oxide of Zn, Cd, In or tetravalent Sn in r²SCAN is often half the real one."], "caution": "Some of these results are doubtful; see the notes after them.", "values": {"host_band_gap_eV": 2.6, "stable_charges": [4, 3, 2], "further_charges_may_be_stable": true, "transition_levels": [{"charges": "+4/+3", "above_valence_band_eV": 0.32, "below_conduction_band_eV": 2.28}, {"charges": "+3/+2", "above_valence_band_eV": null, "below_conduction_band_eV": null}], "formation_energy_with_fermi_level_at_valence_band_top_eV": {"+4": -5.14, "+3": -4.83, "+2": null}, "formation_energy_with_fermi_level_in_mid_gap_eV": -0.94, "growth_for_these_energies": {"favours_the_defect": "most", "chemical_potentials_from_elements_at_0_K_eV": {"Cr": -1.49}, "in_equilibrium_with": ["solid InO from Alexandria", "solid Cr₂O₃ from the Materials Project"]}, "unpaired_electrons": {"+4": 2, "+3": 3}, "capture_of_a_carrier": {"charge_before": 4, "captures": "electron", "zero_phonon_line_eV": 2.28, "relaxation_energy_eV": 1.06, "mean_phonon_energy_meV": 58, "huang_rhys_factor": 18.2, "classical_barrier_to_nonradiative_capture_eV": 0.35, "emission_peak_if_radiative_eV": 1.22, "emission_width_at_300_K_eV": 0.65}}, "structure": {"cell": {"a": 10.158}, "sites": [["In", "8a", 0, 0, 0], ["In", "24d", 0.2839, 0, 0.25], ["O", "48e", 0.0954, 0.1402, 0.6321]], "relaxed_in": "r²SCAN", "starting_structure": "a measured one from the Crystallography Open Database"}, "ground_state": {"method": "r²SCAN", "program": "our DFT code", "energy_above_hull_meV_per_atom": 0, "magnetic_order": "none"}, "notes_on_the_results": {"notes": ["Charges from +6 to +2 were calculated, in a supercell of 80 atoms whose images lie 10.2 Å apart. There, at one mean-value k-point, away from Γ, VASP relaxed 33 defect structures with PBEsol, and then, with r²SCAN, the best at each charge that the defect held. A relaxation stops, often at its first step in the second functional, once it is predicted to gain under 4 meV more in the first or 8 meV in the second, and that gain is counted. One that runs out of steps may have up to 50 meV left. The size correction (after Kumagai and Oba) uses a static permittivity of 10.5.", "Aligned by the mean electrostatic potential, HSE06's valence-band top lies 0.72 eV below r²SCAN's, and its conduction-band bottom 0.21 eV above r²SCAN's, whose gap is 1.66 eV with the supercell's settings. Unless it is said below, a deep level stays put while those edges move, so its depth changes by that edge's shift.", "The formation energies and levels are from single points in our DFT code with r²SCAN, at the same k-point, on the structures that VASP relaxed: the perfect cell's and the defect's at charges of +6, +5, +4, +3 and +2. The elements' energies are our DFT code's too, as the chemical potentials are. The structures, the spins, the orbitals that decide which states count, the band masses, the changes in the larger supercell and the relaxation that follows a capture are VASP's. So are r²SCAN's own gap and band edges above, and the energy by which the perfect crystal traps a carrier, which therefore compares only roughly with the energies here.", "With r²SCAN, VASP also relaxed the states that are stable or nearly so in a larger supercell, of 160 atoms whose images lie 14.4 Å apart, and corrected them likewise. That changed their energies by −0.44 eV at +4 and −0.33 eV at +3. The results include those changes, while the structures, the relaxation that follows a capture and the energy of any state that wasn't run there are the first cell's. Counting from the valence-band top, the first cell alone gave (+4/+3) at 0.20 eV; (+3/+2) not settled; (+2/+1) not settled; (+1/0) not settled. A still larger cell might move (+4/+3) and the formation energy by up to as much again, either way.", "Not every state passed its checks in the larger supercell: at a charge of +5, not every run there finished and came to rest. So that cell gives no settled energy at a charge of +5. Any figure for that charge is only rough, and takes its change from the nearest states that passed, as −0.44 eV at +5.", "At so high a charge as +4 and +3, a cell of twice the volume isn't known to be more accurate than the first, so what rests on its change there is less sure.", "The level (+3/+2) isn't given: a further electron may well be held like the one before it, but this method can't show how deeply. It isn't known whether the defect can turn negative.", "At a charge of +4, with two unpaired electrons and 91% of the atoms' spin on one Cr, it has 4 O at 1.79 to 1.95 Å. At a charge of +3, with three unpaired electrons and 97% of the atoms' spin on one Cr, it has 6 O at 1.98 to 2.17 Å.", "From its element at 0 K, whatever else that would form, it costs 1.49 eV less.", "At a charge of +4 the defect can capture an electron from the conduction-band bottom, which frees 2.28 eV. The atoms then move, by 3.1 amu^½ Å in mass-weighted distance, and give 1.06 eV to phonons, so the emission peaks at 1.22 eV. Of that relaxation, 0.17 eV is the correction for the cell's size, mostly for the ions' polarisation beyond it. The motion and its forces are only those within the cell. By the forces that set off that motion, the phonons' mean energy is 58 meV, and so the Huang–Rhys factor is 18. That makes the band 0.58 eV wide at half its height in the cold, and 0.65 eV at 300 K. The two states' parabolas cross 0.35 eV up, which is the classical barrier to capture without light. Any error in HSE06's gap passes into these energies. Stiff modes rule the phonons' mean energy, so the Huang–Rhys factor is a lower bound. This isn't the light of a transition within Cr's own d or f shells, which wasn't calculated. In our tests in GaN, this method's emission peaks were 0.15 to 0.9 eV too low.", "At a charge of +4 and +2 at least one starting structure didn't settle, or rearranged the whole cell, and is left out. Where Cr has a partly filled d or f shell, its levels are less sure, since r²SCAN misplaces such a shell. At a charge of +6 a state with two unpaired electrons lay lowest in PBEsol, but had some of its charge in a band. So the one that was kept, with no unpaired electrons, may be an excited state, and that charge more stable than it seems.", "This method gives each carrier all of its band edge's move from r²SCAN to HSE06, or none of it, though a carrier may really take a part. Carriers that several atoms near the defect share, or that spread widely only in the larger supercell, are given none, which may leave the calculated state too low at a charge of +6 and +5. So the energy at a charge of +6 turns on that, and isn't settled.", "These further numbers aren't settled. By r²SCAN's own states, at +6, +5, +4, +3 and +2, (+3/+2) lies 2.51 eV inside the conduction band. A level so far inside a band says little of the defect, since one of its two states is then far from the lowest at its charge.", "Whether a charge more negative than +2 is stable isn't known, since that turns on an energy that this method can't give.", "These numbers aren't settled, and are only for information. With the Fermi level at the valence-band top, the formation energy came out at −3.96 eV at a charge of +6, −4.90 eV at +5, −2.46 eV or less at +2, 0.03 eV or less at +1 and 2.60 eV or less at 0. A bound isn't a run's energy, but that of the next charge with a weakly bound carrier added.", "O₂ is taken as no richer than at 1000 K and 1 bar, and all else is at 0 K. With the Fermi level less than 1.61 eV above the valence-band top its energy is below zero, so it would form until it had pushed the Fermi level back.", "The size correction reaches 3.4 eV in the first supercell, so the energy at a charge of +4 and +3 is less sure. The level (+4/+3) lies inside r²SCAN's own valence band, and would leave the gap if it moved with that edge to HSE06's. By this method, the last hole at a charge of +4 is bound hardly more deeply, if at all, than one that traps itself in the perfect crystal, which gains 0.34 eV with its self-interaction avoided. So it may belong or pass to the host, and that charge may not be stable. Only its likeliest places were calculated, so a lower one may have been missed. Only the nearest neighbours are listed, so longer bonds may be left out. HSE06 often makes so wide a gap too narrow, by a few tenths of an eV or, in the widest, by over 2 eV, so levels may lie further from one edge or both than is given, and one just inside the true gap may be missed. The edges' error also passes into the formation energies of charged states, and of those with a shallow or localised carrier."]}, "run_times": {"this_property": ["Our DFT code, r²SCAN single point, 7 runs: from 7 s (40 atoms, 3×3×3 k-mesh) to 2.5 min (81 atoms, 1 k-point, spin-polarised, charged cell) on 4 vCPUs, summing to 9.7 min.", "Our DFT code, HSE06 single point with band energies (40 atoms, 3×3×3 k-mesh, bands at 4 k-points): 1.7 min on 32 vCPUs (AMD EPYC).", "Our DFT code, r²SCAN single point with band energies (40 atoms, 32 k-points, bands at 4 k-points): 18 s on 4 vCPUs (AMD EPYC).", "Our DFT code, r²SCAN DFPT Γ-point phonons, permittivity and Born charges with their ground state (40 atoms, 3×3×3 k-mesh, further k-points of its own for the field's response): 2.6 min on 16 vCPUs (AMD EPYC).", "pydefect, finite-size charge corrections, 41 runs: 2 to 3 s each on 4 vCPUs, summing to 97 s.", "Its runs, timed or not, include those on the perfect crystal, and any on an element, but not those behind its hull of competing phases."]}}